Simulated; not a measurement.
{"formula": "Ca3EuBr8", "space_group": "R-3m", "property": "phonon spectrum", "method": {"name": "harmonic phonons by finite displacements in r²SCAN+rVV10", "program": "The DFT code for the forces and phonopy 4.13 for the interpolation, with our own scripts for the force constants and sums", "known_error": "In our tests of r²SCAN on magnetic insulators, mostly with a U, the highest optical frequency at Γ, without any longitudinal shift, was typically 1% from the measured one and at worst 35% (17 crystals), and the entropy, which lacks the spins' part, up to 22% too low (4)."}, "notes": ["The force constants are from frozen waves at 4 distinct wavevectors, on a superlattice that is at least 8 Å across.", "The LO–TO splitting is from Born charges and ε∞ found by perturbation theory with PBEsol+U, on the crystal as relaxed in PBEsol+U, with a U of 8.8 eV on Eu, so the longitudinal modes and the highest frequency are less sure than the rest.", "The sums over the modes are given whether or not the crystal survives to each temperature, and leave out anharmonicity, thermal expansion and the spins' part.", "An instability between the calculated wavevectors could be missed, as could a weak one to a uniform strain.", "The Debye temperature is that of a Debye spectrum with the same mean frequency, and can lie far from the usual one, which rests on the sound waves.", "The dispersion's lines are in the reciprocal axes of the conventional cell, and run from Γ up to the wave that doubles the primitive cell. A point with * is interpolated, which is least sure for the lowest branches, and can make a real mode imaginary. At ζ = 0 the longitudinal modes have their shift for that direction. On a superlattice under 10 Å across, a low mode with * can be off by half or more, as one was in our test of HfVGe.", "Wavevectors q are in the reciprocal axes of the conventional cell.", "The remaining notes are on the crystal's structure and ground state.", "r²SCAN can make the volume of a compound of divalent Eu 5% too small.", "r²SCAN puts europium's filled 4f states too high, so the real gap may be much wider than r²SCAN's.", "r²SCAN+rVV10 can choose the wrong magnetic order, or give one to a crystal that really has none."], "caution": "Some of these results are doubtful; see the notes after them.", "values": {"has_imaginary_modes": null, "highest_frequency_cm-1": 247, "optical_frequencies_at_gamma_cm-1": [14, 14, 16, 16, 22, 22, 26, 29, 41, 99, 99, 100, 100, 101, 101, 104, 104, 120, 122, 122, 124, 125, 128, 159, 179, 179, 180, 180, 180, 180, 224, 246, 246], "frequencies_at_zone_boundary_cm-1": {"q = (0, 0, 3/2)": [7, 7, 9, 9, 14, 16, 19, 19, 21, 21, 36, 39, 99, 99, 100, 100, 101, 101, 104, 104, 121, 121, 121, 122, 126, 128, 165, 179, 179, 180, 180, 180, 180, 246, 246, 246], "q = (1/2, 0, 1/2)": [18, 42, 44, 46, 47, 64, 65, 67, 74, 91, 92, 94, 99, 100, 100, 102, 103, 103, 104, 112, 122, 123, 125, 126, 126, 128, 151, 166, 166, 166, 180, 181, 181, 240, 242, 244], "q = (0, 1/2, 1)": [18, 42, 44, 46, 47, 64, 65, 67, 74, 91, 93, 94, 99, 99, 100, 102, 103, 103, 103, 112, 122, 124, 124, 126, 126, 128, 151, 166, 166, 166, 180, 181, 181, 240, 242, 244]}, "dispersion_cm-1": {"(ζ, 0, 0)": {"ζ = 0": [0, 0, 0, 14, 14, 16, 16, 22, 22, 26, 29, 41, 99, 99, 100, 100, 101, 101, 104, 104, 120, 121, 124, 125, 127, 128, 159, 179, 180, 180, 180, 180, 224, 238, 246, 246], "ζ = 3/4*": [27, 34, 36, 39, 42, 47, 49, 51, 58, 69, 71, 72, 94, 95, 96, 100, 104, 108, 111, 114, 120, 121, 123, 123, 126, 141, 151, 180, 180, 181, 194, 199, 202, 228, 236, 244], "ζ = 3/2": [16, 42, 44, 44, 46, 64, 65, 67, 74, 91, 93, 94, 98, 99, 100, 102, 103, 103, 103, 112, 122, 124, 124, 126, 126, 128, 151, 165, 166, 166, 180, 181, 181, 240, 242, 244]}, "(ζ, ζ, 0)": {"ζ = 0": [0, 0, 0, 14, 14, 16, 16, 22, 22, 26, 29, 41, 99, 99, 100, 100, 101, 101, 104, 104, 120, 121, 124, 125, 127, 128, 159, 179, 180, 180, 180, 180, 224, 238, 246, 246], "ζ = 1/3*": [7, 32, 36, 41, 69, 69, 93, 93, 93, 93, 94, 94, 98, 98, 100, 100, 101, 101, 105, 105, 111, 112, 114, 115, 129, 143, 143, 166, 166, 166, 211, 211, 212, 212, 212, 212], "ζ = 1/2": [18, 42, 44, 46, 47, 64, 65, 67, 74, 91, 92, 94, 99, 100, 100, 102, 103, 103, 104, 112, 122, 123, 125, 126, 126, 128, 151, 166, 166, 166, 180, 181, 181, 240, 242, 244]}, "(0, 0, ζ)": {"ζ = 0": [0, 0, 0, 14, 14, 16, 16, 22, 22, 26, 29, 41, 99, 99, 100, 100, 101, 101, 104, 104, 120, 121, 121, 124, 125, 128, 165, 179, 179, 180, 180, 180, 180, 242, 246, 246], "ζ = 3/4*": [4, 4, 7, 12, 12, 18, 18, 21, 22, 22, 33, 40, 99, 99, 100, 100, 101, 101, 104, 104, 120, 121, 121, 123, 126, 128, 165, 179, 179, 180, 180, 180, 180, 244, 246, 247], "ζ = 3/2": [7, 7, 9, 9, 14, 16, 19, 19, 21, 21, 36, 39, 99, 99, 100, 100, 101, 101, 104, 104, 121, 121, 121, 122, 126, 128, 165, 179, 179, 180, 180, 180, 180, 246, 246, 246]}}, "density_of_states": {"bin_width_cm-1": 20, "percent_of_modes": [2, 7, 10, 8, 15, 17, 12, 3, 8, 7, 2, 6, 2]}, "mean_frequency_cm-1": 116, "mean_frequency_by_element_cm-1": {"Ca": 175, "Eu": 86, "Br": 98}, "debye_temperature_of_the_mean_frequency_K": 223, "widest_gap_cm-1": 0, "zero_point_energy_meV_per_atom": 21.6, "vibrational_free_energy_meV_per_atom": {"50 K": 20, "100 K": 13, "200 K": -15, "298 K": -55, "600 K": -221, "1000 K": -502}, "vibrational_entropy_J_per_K_mol_atoms": {"50 K": 8.1, "100 K": 19.1, "200 K": 34.1, "298 K": 43.6, "600 K": 60.8, "1000 K": 73.4}, "isochoric_heat_capacity_J_per_K_mol_atoms": {"50 K": 11.9, "100 K": 19.4, "200 K": 23.3, "298 K": 24.1, "600 K": 24.7, "1000 K": 24.9}, "isochoric_specific_heat_at_298_K_J_per_g_K": 0.318, "mean_on_site_force_constant_N_per_m": {"Ca": 82, "Eu": 90, "Br": 53}, "rms_displacement_along_one_axis_at_298_K_Å": null, "rms_displacement_along_one_axis_at_0_K_Å": null, "rms_displacement_by_axis_at_298_K_Å": null}, "structure": {"cell": {"a": 4.275, "c": 74.897}, "sites": [["Ca", "3a", 0, 0, 0], ["Ca", "6c", 0, 0, 0.0826], ["Eu", "3b", 0, 0, 0.5], ["Br", "6c", 0, 0, 0.1891], ["Br", "6c", 0, 0, 0.2712], ["Br", "6c", 0, 0, 0.3538], ["Br", "6c", 0, 0, 0.4364]], "relaxed_in": "r²SCAN+rVV10", "starting_structure": "a calculated one, made by putting other elements into a structure from the Materials Project or the Crystallography Open Database and relaxing it with the learned potential PET-OMat"}, "ground_state": {"method": "r²SCAN+rVV10", "program": "dft", "energy_above_hull_meV_per_atom": 21, "magnetic_order": "ferromagnetic", "kind_of_order_is_decided_in_this_method": false}, "notes_on_the_results": {"notes": ["The mode of 7 cm⁻¹ at q = (0, 0, 3/2) is within the calculation's noise of zero, and so might be imaginary.", "The optical frequencies at Γ are without the shift of the longitudinal modes, which takes none above the highest.", "The zone's boundary is listed only where a wave doubles the cell. The softest mode there has 61% of its kinetic energy on Br and 31% on Eu, and moves the atoms mostly perpendicular to c.", "The spectrum has no gap wider than 6 cm⁻¹.", "A mode at Γ or on the zone's boundary is too soft, beside the calculation's noise, to be sure of its frequency or that it's real, so the displacements are unsettled and may be far off, and the sums at 50 to 200 K are less sure than the rest.", "The forces are those of its calculated ferromagnetic order at 0 K.", "The remaining notes are on the crystal's structure and ground state.", "The magnetic order is undecided, since the lowest states are too close to rank with confidence."]}, "run_times": {"this_property": ["r²SCAN+rVV10 single point, 47 runs (spin-polarised): from 10 s (12 atoms, 200 k-points) to 4.8 min (24 atoms, 100 k-points) on 16 vCPUs, summing to 90 min.", "PBEsol+U single point (12 atoms, 49 k-points, spin-polarised): 18 s on 4 vCPUs (Intel Xeon).", "PBEsol+U relaxation, 2 runs (12 atoms, spin-polarised): 9 s (49 k-points, 7 steps) and 10 s (121 k-points, 2 steps) on 16 vCPUs (AMD EPYC).", "PBEsol+U single point with band energies, 3 runs (12 atoms, 121 k-points, spin-polarised): from 9 s (bands at 30 k-points) to 13 s (bands at 28 k-points) on 16 vCPUs, summing to 34 s.", "PBEsol+U DFPT permittivity and Born charges with their ground state (12 atoms, 49 k-points, further k-points of its own for the field's response, spin-polarised): 33 s on 16 vCPUs (Intel Xeon).", "phonopy, phonon spectrum and thermal properties from given force constants (12 atoms): 4 s on 4 vCPUs (Intel Xeon).", "phonopy, phonon density of states from given force constants (12 atoms): 3 s on 4 vCPUs (Intel Xeon).", "phonopy, phonon dispersion from given force constants (12 atoms): 2 s on 4 vCPUs (Intel Xeon).", "Together these used 24 vCPU-hours."]}}